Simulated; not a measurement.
{"formula": "K2RuCl4F2", "space_group": "C2/m", "property": "Bader charges", "method": {"name": "r²SCAN, with Bader's analysis of the density", "program": "our DFT code", "known_error": "In our tests on over 100 crystals, our DFT code's and VASP's mean charges of an element differed by 0.01 e in the median, and by about 0.3 e at most, in perchlorates, where our DFT code's match a calculation with all the electrons."}, "notes": ["A Bader charge is not an oxidation state: in a salt it's usually smaller, and in an alloy it also counts how the atoms share the space.", "Our own script averages the atoms' charges, and gives any maximum of the density on a bond between two like atoms of a non-metal or metalloid to those atoms.", "The remaining notes are on the crystal's structure and ground state.", "r²SCAN can choose the wrong magnetic order, or give one to a crystal that really has none."], "caution": "The crystal's structure or ground state is in some doubt; see the notes after the results.", "structure": {"cell": {"a": 10.804, "b": 6.932, "c": 5.502, "beta": 101.52}, "sites": [["K", "4i", 0.3314, 0, 0.6863], ["Ru", "2a", 0, 0, 0], ["Cl", "8j", 0.096, 0.2431, 0.8045], ["F", "4i", 0.1417, 0, 0.2664]], "relaxed_in": "r²SCAN", "starting_structure": "a calculated one from the Alexandria database"}, "values": {"mean_charges_e": {"K": 0.89, "Ru": 1.73, "Cl": -0.56, "F": -0.64}, "mean_basin_volumes_Å3": {"K": 21.1, "Ru": 11.8, "Cl": 29.0, "F": 16.0}}, "ground_state": {"method": "r²SCAN", "program": "our DFT code", "energy_above_hull_meV_per_atom": 15, "magnetic_order": "antiferromagnetic"}, "notes_on_the_results": {"notes": ["The remaining notes are on the crystal's structure and ground state.", "Without a U, the gap in r²SCAN of a compound with moments on an open d shell can be several times too narrow.", "The ground state leaves out spin–orbit coupling, which is strong on Ru, and can change or remove the moments, and with them the order and any gap."]}, "run_times": {"this_property": ["Our DFT code, r²SCAN single point with Bader charges (18 atoms, 108 k-points, spin-polarised): 30 s on 16 vCPUs (Intel Xeon)."]}}